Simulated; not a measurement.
{"formula": "CaF2", "space_group": "Fm-3m", "property": "the optical frequencies, with the atoms that move in each", "method": {"name": "lattice dynamics at Γ, starting from the crystal as relaxed in optB88-vdW", "program": "VASP 6.6.1", "run_in": "optB88-vdW", "as_run": ["VASP calculated the vibrations at Γ from displacements in optB88-vdW, for the relaxed crystal."], "in_general": "The harmonic frequencies at the zone centre of the primitive cell are calculated in the ground state's own method and magnetic order, for a metal or an insulator. They leave out the longitudinal shift, anharmonicity and the rest of the zone, so they can't show that a crystal is stable. Against 15 or more crystals' measurements, r²SCAN's and HSE06's highest frequency was typically 2 or 3% off, more if soft. Our DFT code gives the force constants, or VASP the forces on displaced atoms, from which our own scripts take them. The scripts impose the crystal's symmetry and the acoustic sum rule, and find the modes."}, "notes": ["VASP calculated the vibrations at Γ from displacements in optB88-vdW, for the relaxed crystal."], "values": {"lowest_optical_vibration_at_Γ_in_cm⁻¹": 255, "highest_vibration_at_Γ_without_the_longitudinal_shift_in_cm⁻¹": 325}, "structure": {"cell": {"a": 5.456}, "sites": [["Ca", "4a", 0, 0, 0], ["F", "8c", 0.25, 0.25, 0.25]], "relaxed_in": "optB88-vdW", "starting_structure": "a measured one from the Crystallography Open Database"}, "notes_on_the_results": {"notes": ["Optical vibrations at Γ in cm⁻¹, each with the element that has the largest share of its kinetic energy: 255 (×3, 51% F), 325 (×3, 100% F). In a polar crystal these are the transverse frequencies.", "Each element's frequency in cm⁻¹, if one of its atoms moved in every primitive cell, all in step, with the other atoms held, as a root mean square over sites and directions: Ca 178 and F 263. That leaves out the forces between an atom and its own copies, the nearest 3.9 Å away, so an atom that moved alone could be far faster. The root mean square of all the frequencies at Γ, with the three acoustic ones as zero, is 238 cm⁻¹."]}, "run_times": {"this_calculation": ["VASP, optB88-vdW forces in one displaced cell for Γ phonons, 2 runs (3 atoms, 6×6×6 k-mesh): 17 to 21 s each on 16 vCPUs."]}}